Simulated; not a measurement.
{"formula": "Mg2Be3(PO4)3(OH)·6H2O", "space_group": "P6_3", "property": "a calculation that gave no result", "of": {"calculation": "Bader's analysis"}, "method": {"name": "Bader's analysis, for the crystal as relaxed in r²SCAN", "program": "dft"}, "notes": ["The remaining notes are on the crystal's structure and ground state.", "The gap in r²SCAN is typically 20 to 30% too narrow, by our tests."], "structure": {"cell": {"a": 9.918, "c": 8.091}, "sites": [["Mg", "2b", "1/3", "2/3", 0.0008], ["Mg", "2b", "1/3", "2/3", 0.3543], ["Be", "6c", 0.0783, 0.1949, 0.8261], ["H", "2a", 0, 0, 0.5], ["H", "6c", 0.0708, 0.4647, 0.8861], ["H", "6c", 0.0789, 0.6233, 0.8307], ["H", "6c", 0.1182, 0.3973, 0.5125], ["H", "6c", 0.1603, 0.5366, 0.6291], ["P", "6c", 0.1255, 0.3146, 0.1494], ["O", "2a", 0, 0, 0.3802], ["O", "6c", 0.0044, 0.7395, 0.7815], ["O", "6c", 0.0115, 0.7997, 0.1653], ["O", "6c", 0.0559, 0.2896, 0.9741], ["O", "6c", 0.1401, 0.5703, 0.8447], ["O", "6c", 0.1642, 0.5097, 0.5135], ["O", "6c", 0.242, 0.4873, 0.1741]], "relaxed_in": "r²SCAN", "starting_structure": "a calculated one from the Materials Project"}, "ground_state": {"method": "r²SCAN", "program": "dft", "energy_above_hull_meV_per_atom": 0, "magnetic_order": "none"}, "notes_on_the_results": {"notes": ["The DFT code has no result, since this run didn't finish."]}, "run_times": {"this_calculation": ["r²SCAN single point with Bader charges, stopped by an error, 3 runs (80 atoms, 80 k-points): 3.1 to 4.1 min each on 16 vCPUs (AMD EPYC), summing to 10 min."]}}